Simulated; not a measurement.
{"formula": "NaAg(CN)2", "space_group": "C2/c", "property": "phonon spectrum", "method": {"name": "harmonic phonons by finite displacements in r²SCAN", "program": "The DFT code for the forces and phonopy 4.13 for the interpolation, with our own scripts for the force constants and sums", "known_error": "In our tests of r²SCAN on insulators without moments, the highest optical frequency at Γ, without any longitudinal shift, was typically 1.3% from the measured one (91 crystals) and the entropy at 298 K 1.2% (62), with nine in ten within about 6 and 4%, but one soft polar mode was 30% too low."}, "notes": ["The force constants are from frozen waves at 6 distinct wavevectors, on a superlattice that is at least 7 Å across.", "The LO–TO splitting is from Born charges and ε∞ found by perturbation theory with r²SCAN.", "The sums over the modes are given whether or not the crystal survives to each temperature, and leave out anharmonicity and thermal expansion.", "An instability between the calculated wavevectors could be missed, as could a weak one to a uniform strain.", "The Debye temperature is that of a Debye spectrum with the same mean frequency, and can lie far from the usual one, which rests on the sound waves.", "The dispersion's lines are in the reciprocal axes of the conventional cell, and run from Γ up to the wave that doubles the primitive cell. A point with * is interpolated, which is least sure for the lowest branches, and can make a real mode imaginary. At ζ = 0 the longitudinal modes have their shift for that direction. On a superlattice under 10 Å across, a low mode with * can be off by half or more, as one was in our test of HfVGe. Here the interpolation may well make the lowest modes too soft.", "Wavevectors q are in the reciprocal axes of the conventional cell.", "The remaining notes are on the crystal's structure and ground state.", "The gap in r²SCAN is typically 20 to 30% too narrow, by our tests."], "caution": "Some of these results are doubtful; see the notes after them.", "values": {"has_imaginary_modes": null, "highest_frequency_cm-1": 2221, "optical_frequencies_at_gamma_cm-1": [6, 19, 29, 29, 54, 55, 90, 127, 130, 152, 156, 184, 185, 197, 198, 202, 208, 268, 268, 271, 272, 322, 323, 325, 326, 391, 403, 413, 420, 2206, 2215, 2221, 2221], "frequencies_at_zone_boundary_cm-1": {"q = (0, 0, 1/2)": [3, 3, 4, 4, 40, 40, 42, 42, 63, 63, 139, 139, 143, 143, 192, 192, 193, 193, 223, 223, 269, 269, 270, 270, 324, 324, 324, 324, 396, 396, 424, 424, 2215, 2215, 2221, 2221], "q = (1, 0, 0)": [22, 22, 29, 30, 55, 70, 100, 113, 119, 131, 131, 148, 189, 195, 207, 208, 210, 212, 214, 224, 266, 278, 289, 292, 330, 334, 353, 354, 376, 380, 409, 411, 2202, 2203, 2214, 2214], "q = (1, 0, 1/2)": [22, 22, 29, 29, 62, 62, 106, 106, 126, 126, 140, 140, 196, 196, 202, 202, 211, 211, 222, 222, 273, 273, 290, 290, 332, 332, 353, 353, 378, 378, 410, 410, 2202, 2202, 2214, 2214], "q = (1/2, 1/2, 1/2)": [22, 23, 29, 31, 59, 69, 103, 115, 116, 127, 131, 148, 194, 195, 207, 208, 213, 215, 217, 222, 267, 279, 286, 294, 331, 335, 352, 356, 374, 381, 408, 412, 2202, 2203, 2214, 2214], "q = (1/2, 1/2, 0)": [23, 23, 30, 30, 62, 65, 107, 108, 120, 122, 140, 141, 199, 201, 201, 203, 212, 214, 221, 221, 273, 274, 290, 291, 333, 334, 353, 354, 377, 377, 410, 410, 2202, 2202, 2214, 2214]}, "dispersion_cm-1": {"(ζ, 0, 0)": {"ζ = 0": [0, 0, 0, 6, 19, 29, 29, 54, 58, 90, 127, 130, 153, 156, 184, 185, 198, 202, 208, 239, 268, 268, 271, 272, 322, 324, 325, 326, 391, 403, 413, 420, 2206, 2215, 2221, 2221], "ζ = 1/2*": [28, 28, 28, 30, 36, 66, 73, 81, 126, 133, 136, 143, 153, 159, 188, 196, 198, 199, 222, 240, 267, 275, 280, 282, 326, 330, 340, 341, 379, 385, 410, 415, 2204, 2207, 2216, 2217], "ζ = 1": [22, 22, 29, 30, 55, 70, 100, 113, 119, 131, 131, 148, 189, 195, 207, 208, 210, 212, 214, 224, 266, 278, 289, 292, 330, 334, 353, 354, 376, 380, 409, 411, 2202, 2203, 2214, 2214]}, "(0, ζ, 0)": {"ζ = 0": [0, 0, 0, 6, 19, 29, 29, 55, 57, 90, 127, 130, 152, 156, 184, 185, 197, 202, 208, 240, 268, 268, 271, 272, 323, 324, 325, 326, 391, 403, 413, 420, 2206, 2215, 2221, 2221], "ζ = 1/2*": [26, 26, 28, 28, 53, 72, 95, 107, 137, 139, 151, 169, 179, 187, 194, 202, 209, 217, 217, 221, 275, 279, 284, 288, 337, 339, 348, 350, 374, 381, 408, 412, 2202, 2203, 2214, 2214], "ζ = 1": [22, 22, 29, 30, 55, 70, 100, 113, 119, 131, 131, 148, 189, 195, 207, 208, 210, 212, 214, 224, 266, 278, 289, 292, 330, 334, 353, 354, 376, 380, 409, 411, 2202, 2203, 2214, 2214]}, "(0, 0, ζ)": {"ζ = 0": [0, 0, 0, 6, 19, 29, 29, 54, 55, 90, 127, 130, 152, 156, 184, 185, 197, 198, 208, 235, 268, 268, 271, 272, 322, 323, 325, 326, 391, 403, 420, 427, 2215, 2215, 2221, 2221], "ζ = 1/4*": [2, 2, 5, 6, 28, 33, 39, 50, 51, 82, 131, 134, 148, 151, 187, 188, 196, 196, 213, 231, 268, 268, 270, 271, 323, 323, 324, 326, 393, 401, 421, 426, 2215, 2215, 2221, 2221], "ζ = 1/2": [3, 3, 4, 4, 40, 40, 42, 42, 63, 63, 139, 139, 143, 143, 192, 192, 193, 193, 223, 223, 269, 269, 270, 270, 324, 324, 324, 324, 396, 396, 424, 424, 2215, 2215, 2221, 2221]}}, "density_of_states": {"bin_width_cm-1": 200, "percent_of_modes": [44, 40, 6, 0, 0, 0, 0, 0, 0, 0, 0, 11]}, "mean_frequency_cm-1": 429, "mean_frequency_by_element_cm-1": {"Na": 172, "Ag": 83, "C": 636, "N": 523}, "debye_temperature_of_the_mean_frequency_K": 823, "widest_gap_cm-1": 1774, "branch_groups": [{"branches": 20, "range_cm-1": [0, 243], "kinetic_energy_percent": {"Na": 29, "N": 29, "Ag": 26, "C": 15}}, {"branches": 4, "range_cm-1": [266, 294], "kinetic_energy_percent": {"C": 55, "N": 43}}, {"branches": 4, "range_cm-1": [322, 356], "kinetic_energy_percent": {"C": 76, "N": 20}}, {"branches": 4, "range_cm-1": [374, 427], "kinetic_energy_percent": {"N": 48, "C": 37, "Ag": 14}}, {"branches": 4, "range_cm-1": [2201, 2221], "kinetic_energy_percent": {"C": 56, "N": 44}}], "zero_point_energy_meV_per_atom": 79.8, "vibrational_free_energy_meV_per_atom": {"50 K": 79, "100 K": 74, "200 K": 57, "298 K": 30, "600 K": -88, "1000 K": -297}, "vibrational_entropy_J_per_K_mol_atoms": {"50 K": 5.4, "100 K": 11.5, "200 K": 21.9, "298 K": 29.5, "600 K": 44.3, "1000 K": 55.8}, "isochoric_heat_capacity_J_per_K_mol_atoms": {"50 K": 6.2, "100 K": 11.8, "200 K": 17.9, "298 K": 20.0, "600 K": 22.0, "1000 K": 23.2}, "isochoric_specific_heat_at_298_K_J_per_g_K": 0.656, "mean_on_site_force_constant_N_per_m": {"Na": 44, "Ag": 135, "C": 695, "N": 636}, "rms_displacement_along_one_axis_at_298_K_Å": null, "rms_displacement_along_one_axis_at_0_K_Å": null, "rms_displacement_by_axis_at_298_K_Å": null}, "structure": {"cell": {"a": 6.307, "b": 3.614, "c": 18.073, "beta": 86.91}, "sites": [["Na", "4e", 0, 0.642, 0.25], ["Ag", "4c", 0.25, 0.25, 0], ["C", "8f", 0.2031, 0.1758, 0.1113], ["N", "8f", 0.1781, 0.1378, 0.175]], "relaxed_in": "r²SCAN", "starting_structure": "a measured one from the Crystallography Open Database"}, "ground_state": {"method": "r²SCAN", "program": "dft", "energy_above_hull_meV_per_atom": 230, "magnetic_order": "none"}, "notes_on_the_results": {"notes": ["No mode is imaginary at the wavevectors that were calculated. Between them the interpolation dips to 12i cm⁻¹ in a few modes, which is probably its own error. Calculated directly at q = (1/8, 1/8, 0), where it gave 9i, the lowest mode is 11 cm⁻¹.", "The mode of 3 cm⁻¹ at q = (0, 0, 1/2) is within the calculation's noise of zero, and so might be imaginary.", "The optical frequencies at Γ are without the shift of the longitudinal modes, which takes none above the highest.", "The zone's boundary is listed only where a wave doubles the cell. The softest mode there has 44% of its kinetic energy on Ag, 23% on N, 18% on Na and 14% on C, and moves the atoms mostly along a.", "The displacements are unsettled and may be far off, and the sums at 50 to 200 K are less sure than the rest, since they rest on the longest waves, which the interpolation makes too soft.", "The remaining notes are on the crystal's structure and ground state.", "The crystal's relaxation moved far from the starting structure."]}, "run_times": {"this_property": ["r²SCAN single point, 24 runs (12 atoms): from 18 s to 59 s (both of those: 120 k-points) on 4 vCPUs, summing to 13 min.", "r²SCAN single point, 86 runs: from 8 s (24 atoms, 60 k-points) to 1.9 min (96 atoms, 12 k-points) on 16 vCPUs, summing to 39 min.", "r²SCAN DFPT permittivity and Born charges with their ground state (12 atoms, 80 k-points, further k-points of its own for the field's response): 15 s on 16 vCPUs (AMD EPYC).", "phonopy, phonon spectrum and thermal properties from given force constants (12 atoms): 14 s on 4 vCPUs (Intel Xeon).", "phonopy, phonon density of states from given force constants (12 atoms): 8 s on 4 vCPUs (Intel Xeon).", "phonopy, phonon dispersion from given force constants (12 atoms): 1 s on 4 vCPUs (Intel Xeon).", "Together these used 11 vCPU-hours."]}}